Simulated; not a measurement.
{"formula": "Cs3KTc2O8", "space_group": "C2/m", "property": "magnetic ordering temperature, exchange couplings and magnons", "method": {"name": "r²SCAN fit to collinear orders' energies, with a classical Monte Carlo", "program": "The DFT code and UppASD 6.0.2", "known_error": "On insulators in our tests, it came within a quarter of the measured ordering temperature for 8 of 17, and was mostly too high."}, "notes": ["These values belong to the calculated collinear order, which may well not be the real one, and another order would have others.", "The couplings are from the energies of collinear orders, with the relaxed crystal held. 19 runs were made, in cells of up to 28 atoms. The k-meshes have 30 to 60 points.", "The model leaves out anisotropy, which can hold a collinear order against a small gain.", "The Curie–Weiss temperature is much rougher than an ordering temperature, and can have the wrong sign where couplings compete.", "A coupling's neighbours are the number of such pairs that an atom of its first site has, on average.", "With the same couplings, quantum spins S would have mean-field and Curie–Weiss temperatures (S + 1)/S times as large as these classical ones.", "The remaining notes are on the crystal's structure and ground state.", "r²SCAN can choose the wrong magnetic order, or give one to a crystal that really has none."], "caution": "Some of these results are doubtful; see the notes after them.", "structure": {"cell": {"a": 11.128, "b": 6.459, "c": 8.382, "beta": 90.25}, "sites": [["Cs", "2a", 0, 0, 0], ["Cs", "4i", 0.3335, 0, 0.3388], ["K", "2c", 0, 0, 0.5], ["Tc", "4i", 0.3327, 0, 0.7852], ["O", "4i", 0.1828, 0, 0.7098], ["O", "4i", 0.3227, 0, 0.9929], ["O", "8j", 0.0915, 0.2823, 0.2956]], "relaxed_in": "r²SCAN", "starting_structure": "a calculated one from the Alexandria database"}, "values": {"curie_temperature_K": null, "mean_field_temperature_K": null, "curie_weiss_temperature_K": 1.9, "model_keeps_the_order": false, "magnon_bandwidth_meV": null, "mean_spins_with_what_they_induce_μB": {"Tc": 1.0}, "chief_couplings": [{"pair": "Tc–Tc", "distance_Å": 5.18, "neighbours": 2, "J_meV": 0.39}, {"pair": "Tc–Tc", "distance_Å": 5.18, "neighbours": 1, "J_meV": -0.21}, {"pair": "Tc–Tc", "distance_Å": 6.05, "neighbours": 2, "J_meV": 0.08}, {"pair": "Tc–Tc", "distance_Å": 6.07, "neighbours": 1, "J_meV": -0.16}, {"pair": "Tc–Tc", "distance_Å": 6.43, "neighbours": 4, "J_meV": 0.2}, {"pair": "Tc–Tc", "distance_Å": 6.46, "neighbours": 2, "J_meV": -0.31}, {"pair": "Tc–Tc", "distance_Å": 8.25, "neighbours": 1, "J_meV": -0.04}, {"pair": "Tc–Tc", "distance_Å": 8.38, "neighbours": 2, "J_meV": -0.06}, {"pair": "Tc–Tc", "distance_Å": 8.8, "neighbours": 1, "J_meV": -0.09}]}, "ground_state": {"method": "r²SCAN", "program": "dft", "energy_above_hull_meV_per_atom": 0, "magnetic_order": "ferromagnetic", "kind_of_order_is_decided_in_this_method": false}, "notes_on_the_results": {"notes": ["They are fitted to E = −Σ J e·e over pairs of unit vectors, so a positive J favours parallel spins. There are 9 couplings, out to 8.8 Å, which take in those of longer bonds. The fit has no separate term for one bond within that reach, at 8.27 Å, so its coupling is either missing or taken in by others. The fit misses the energies by 0.00 meV per spin, where those energies span 1.9 meV per spin. One of the orders lies 0.20 meV per spin below the calculated order.", "All of one atom's couplings add up to: Tc +0.48 meV.", "Cooled in UppASD, the model ends in a spiral with a period of about 13 Å, 0.33 meV per spin below this order. That gain is 57.6% of the cooled state's energy. In that state the Tc–Tc pairs at 6.43 Å that are parallel in this order have a mean cosine of +0.57, and the Tc–Tc pairs at 6.46 Å that are parallel in this order have a mean cosine of −0.35.", "In a classical Monte Carlo (UppASD) the cooled state orders at 2.2 K, against 4.4 K in mean field. Since that state isn't the collinear order that was calculated, neither of its temperatures is given as a value.", "The remaining notes are on the crystal's structure and ground state.", "The crystal's relaxation began in space group P-3m1 with 14 atoms in the primitive cell, and didn't keep that symmetry.", "The magnetic order is undecided, since the lowest states are too close to rank with confidence.", "Without a U, the gap in r²SCAN of a compound with moments on an open d shell can be several times too narrow."]}, "run_times": {"this_property": ["r²SCAN single point, 2 runs (14 atoms, 60 k-points, spin-polarised): 28 to 45 s each on 4 vCPUs (Intel Xeon).", "r²SCAN single point, 17 runs (28 atoms, spin-polarised): from 9 s (30 k-points) to 57 s (36 k-points) on 16 vCPUs (Intel Xeon), summing to 6.7 min.", "UppASD, classical Heisenberg Monte Carlo temperature scan with the model's ground state (2 spins and 16 couplings per cell, supercells of some thousands of spins): 21 s on 16 vCPUs (Intel Xeon).", "Together these used 1.9 vCPU-hours."]}}